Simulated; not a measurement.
{"formula": "Na3NpTi2Te6", "space_group": "C2/m", "property": "band gap", "method": {"name": "HSE06, without phonons or spin–orbit coupling", "program": "dft", "known_error": "We have no test on such magnets, and in our tests on four magnetic dioxides of actinides HSE06 missed the measured gap by 0.3 eV on average."}, "notes": ["The least direct gap is taken within one spin.", "HSE06 can hold up moments and open a false gap in a compound that is really a metal, as many with one d electron or a mixed valence are.", "HSE06 with spin–orbit coupling isn't set up here for magnets.", "Spin–orbit coupling, which is left out, splits a partly filled f shell, and may change this gap markedly.", "Coordinates of k are in the reciprocal axes of the conventional cell.", "The remaining notes are on the crystal's structure and ground state.", "A partly filled 5f shell has several states in r²SCAN, and a calculation can end in one that is up to 0.1 eV per atom above the lowest, with another gap and another ranking of the magnetic orders. In our tests, r²SCAN's volumes for metals with moments on uranium, plutonium or americium ran from 6% too small to 15% too large.", "The ground state's moments on neptunium are the spins alone, without the orbital moments that spin–orbit coupling brings. The real moments on neptunium, and their order, may be quite different, and in many such metals they vanish.", "DFT can miss strong correlation in the 5f bands of neptunium, so the real states at the Fermi level may be quite different.", "r²SCAN+rVV10 can give a metal moments that are too large, or that the real one lacks, and can choose the wrong order."], "caution": "The crystal's structure or ground state is in some doubt; see the notes after the results.", "structure": {"cell": {"a": 7.322, "b": 12.701, "c": 7.82, "beta": 108.56}, "sites": [["Na", "2a", 0, 0, 0], ["Na", "4g", 0, 0.3428, 0], ["Np", "2d", 0, 0.5, 0.5], ["Ti", "4h", 0, 0.1685, 0.5], ["Te", "4i", 0.2158, 0, 0.7219], ["Te", "8j", 0.2472, 0.1796, 0.276]], "relaxed_in": "r²SCAN+rVV10", "starting_structure": "a calculated one from the Alexandria database"}, "values": {"band_gap_eV": 0.67, "gap_type": "indirect", "valence_top_at": "Γ", "conduction_bottom_at": "zone-boundary point k = (0, 1, 0)", "least_direct_gap_eV": 1.21, "least_direct_gap_at": "Γ", "band_gap_with_spin_orbit_eV": null}, "ground_state": {"method": "r²SCAN+rVV10", "program": "dft", "energy_above_hull_meV_per_atom": 23, "band_gap_eV": 0.0, "band_gap_with_spin_orbit_eV": 0.0, "magnetic_order": "ferromagnetic", "kind_of_order_is_decided_in_this_method": false}, "notes_on_the_results": {"notes": ["Both edges belong to the majority spin.", "The structure was relaxed as a metal's, since r²SCAN+rVV10 leaves it no gap.", "The remaining notes are on the crystal's structure and ground state.", "The magnetic order is undecided, since an order that lay near or below parallel spins in rougher runs has no final run on this structure.", "A distortion to a lower symmetry strains the crystal by up to 0.3% and shifts atoms by up to 0.03 Å, which is averaged out in the structure that is given.", "The ground state's bands, in r²SCAN+rVV10, touch or overlap only slightly, and that functional can close a real gap.", "Spin–orbit coupling takes the ground state's density of states at the Fermi level from 0.09 to 0.13 per eV per atom."]}, "run_times": {"this_property": ["HSE06 single point with band energies, with its SCF unconverged (12 atoms, 48 k-points, bands at 8 k-points, spin-polarised): 58 s on 32 vCPUs (AMD EPYC).", "HSE06 single point with band energies, 2 runs (12 atoms, 48 k-points, bands at 8 k-points, spin-polarised): 9.1 to 17 min each on 32 vCPUs (AMD EPYC).", "PBEsol+U single point, 2 runs (12 atoms, 8 k-points, spin-polarised): 7 to 85 s each on 4 vCPUs (AMD EPYC).", "PBEsol+U search for the lowest filling of the orbitals (12 atoms, 8 k-points, spin-polarised, light settings): 1.9 min on 4 vCPUs (AMD EPYC).", "Together these used 15 vCPU-hours."]}}